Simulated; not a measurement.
{"formula": "NaPbBi", "space_group": "Cmc2_1", "property": "plasma frequency and Fermi velocity", "method": {"name": "r²SCAN+rVV10", "program": "The DFT code and BoltzTraP2 26.3.1", "known_error": "In our tests on 28 metals, its plasma frequencies missed the measured ones by 13% in the median and were mostly too high, most of all in the magnets Fe and FeSn, at 1.7 and 2.6 times the measured."}, "notes": ["BoltzTraP2 interpolated the bands from 478 irreducible k-points. The sums over the Fermi surface are at 300 K, without spin–orbit coupling. The plasma frequency is Drude's, unscreened. All electrons are taken to have one mean free path λ, which isn't calculated. Correlations that make electrons heavier are left out."], "caution": "The crystal's structure or ground state is in some doubt; see the notes after the results.", "structure": {"cell": {"a": 4.925, "b": 10.453, "c": 7.375}, "sites": [["Na", "4a", 0, 0.0332, 0], ["Pb", "4a", 0, 0.3354, 0.2156], ["Bi", "4a", 0, 0.3498, 0.7916]], "relaxed_in": "r²SCAN+rVV10", "starting_structure": "a calculated one from the Alexandria database"}, "values": {"plasma_frequency_eV": 3.02, "rms_fermi_velocity_1e5_m_per_s": 7.51, "resistivity_times_mean_free_path_1e-16_ohm_m2": 41.3, "lowest_plasma_frequency_eV": 1.96, "highest_plasma_frequency_eV": 3.75, "resistivity_times_mean_free_path_along_best_axis_1e-16_ohm_m2": 27.9, "resistivity_times_mean_free_path_along_worst_axis_1e-16_ohm_m2": 97.3}, "ground_state": {"method": "r²SCAN+rVV10", "program": "dft", "energy_above_hull_meV_per_atom": 1, "magnetic_order": "none"}, "notes_on_the_results": {"notes": ["The plasma frequency is 3.75 eV along b, 3.08 along a and 1.96 along c, with a root mean square of 3.02. On their own k-mesh, these sums have 0.20 states per eV and atom at the Fermi level.", "The resistivity times λ is 27.9 × 10⁻¹⁶ Ω m² along b, 37.8 along a and 97.3 along c, with a harmonic mean of 41.3.", "The remaining notes are on the crystal's structure and ground state.", "Learned potentials relaxed some other structures of this formula and put them higher, and DFT didn't calculate them, so one may still be lower."]}, "run_times": {"this_property": ["r²SCAN+rVV10 single point with band energies, 5 runs (6 atoms, 240 k-points): from 14 s (bands at 90 k-points) to 29 s (bands at 320 k-points) on 16 vCPUs (Intel Xeon), summing to 1.7 min.", "BoltzTraP2, band interpolation and Boltzmann transport, 3 runs (6 atoms, 4 bands): from 5 s (478 irreducible k-points) to 7 s (192 irreducible k-points) on 4 vCPUs (Intel Xeon), summing to 18 s.", "Together these used 29 vCPU-minutes."]}}